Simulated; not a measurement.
{"formula": "EuCuP2O7", "space_group": "P-1", "property": "magnetic ground state among collinear orders", "method": {"name": "r²SCAN+U (U = 3 eV on Cu)", "program": "dft", "known_error": "It can choose the wrong order, or give one to a crystal that really has none, and on three antiferromagnets of divalent Cu in our tests, r²SCAN with a U made the strongest coupling 1.3 to 1.9 times the measured one. Its competing phases and elements may have used any of our builds. Put on one zero, their energies agreed within 0.13 meV per atom in nine of ten, but about one magnetic run in fifty ended in another state."}, "notes": ["The moments are spins alone, and a site's is that within a sphere whose radius is about 0.4 of its atom's shortest bond.", "A label such as O2 counts that element's sites, in the structure's order.", "The polarisation is averaged over about 0.1 eV.", "Eu's filled 4f levels lie too high, and can add states of one spin at the Fermi level, so the polarisation may be far too large.", "r²SCAN puts Eu's filled 4f levels too high, which narrows the gap of a compound of divalent Eu or closes it, and its volume can be 5% too small."], "caution": "Some of these results are doubtful; see the notes after them.", "values": {"magnetic_order": "ferrimagnetic", "kind_of_order_is_decided_in_this_method": false, "net_moment_μB_per_formula_unit": 6.0, "magnetisation_T": 0.55, "site_moments_μB": {"Eu": 6.41, "Cu": -0.45, "O2": -0.03, "O6": -0.03, "O7": -0.03}, "spin_polarisation_at_fermi_level_percent": 100, "whole_band_gap_of_the_insulating_spin_eV": 5.03, "list_of_orders": [{"order": "the ground state's order (spins opposed in none of the Cu–Cu pairs at 3.16 Å, none at 5.42 Å, none at 5.92 Å and all of the Cu–Eu pairs at 3.63 Å)", "energy_meV_per_magnetic_atom": -3.6}, {"order": "spins opposed in all of the Cu–Cu pairs at 3.16 Å, all at 5.42 Å, none at 5.92 Å and all of the Cu–Eu pairs at 3.63 Å", "energy_meV_per_magnetic_atom": -2.9}, {"order": "spins opposed in none of the Cu–Cu pairs at 3.16 Å, none at 5.42 Å, all at 5.92 Å and none of the Cu–Eu pairs at 3.63 Å", "energy_meV_per_magnetic_atom": -2.5}, {"order": "parallel spins", "energy_meV_per_magnetic_atom": 0}]}, "structure": {"cell": {"a": 5.293, "b": 7.12, "c": 7.048, "alpha": 102.63, "beta": 97.84, "gamma": 90.54}, "sites": [["Eu", "2i", 0.2016, 0.436, 0.2691], ["Cu", "2i", 0.179, 0.9072, 0.1502], ["P", "2i", 0.2865, 0.8844, 0.6703], ["P", "2i", 0.3164, 0.3015, 0.7706], ["O", "2i", 0.0815, 0.877, 0.8049], ["O", "2i", 0.1057, 0.317, 0.902], ["O", "2i", 0.2224, 0.7526, 0.4724], ["O", "2i", 0.2775, 0.0957, 0.6233], ["O", "2i", 0.2871, 0.4481, 0.6417], ["O", "2i", 0.417, 0.6839, 0.1136], ["O", "2i", 0.4447, 0.1326, 0.2256]], "relaxed_in": "r²SCAN+U (U = 3 eV on Cu)", "starting_structure": "a guess, made by putting other elements into another crystal's structure, and relaxing or resizing it with learned potentials"}, "ground_state": {"method": "r²SCAN+U", "program": "dft", "energy_above_hull_meV_per_atom": 0}, "notes_on_the_results": {"notes": ["By their coarse meshes of k-points, the list's energies can be several meV off.", "The lowest calculated mixture of competing phases rests on the fitted energy of Cu, with which that metal's compounds are usually off by 0.1 eV for each of its atoms, and seldom by over 0.3. Alloys and other metal-rich compounds of Cu are left out in r²SCAN+U, and one of them might lower the mixture.", "The magnetic order is undecided, since the lowest states are too close to rank with confidence. One of them has opposed spins and no net moment, and the values are for another. Spins are parallel out to 3.16 Å, and opposed in all of the Cu–Eu pairs at 3.63 Å and in all at 3.67 Å.", "This is the lowest state found from 35 collinear starts. The list's distances and energies, per Eu or Cu atom, are from rougher runs with fewer k-points, on the structure relaxed from parallel spins. With the full k-points, and relaxed only where that promised a gain, this state lies 3.6 meV per Eu or Cu atom below parallel spins. Relaxing this order promised next to no gain, so its structure is the one to which the parallel start relaxed. The list leaves out further states, from −2.3 up.", "The electrons with a U may settle in several states, and this is the lowest that a search found in this cell.", "The ground state's Fermi level lies about 0.3 eV below a gap of about 2.8 eV, with 2 holes between them for every 22 atoms. It is a half-metal, with its gap in the minority spin.", "The crystal comes out as a metal with its U, which suits insulators: a U favours moments, and an order of charges or orbitals that would open a gap can be missed."]}}